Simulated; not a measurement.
{"material": "F-43m YPtSb(110) on Pnma GeSe(100)", "family": "junctions of semiconductors and insulators", "design": {"substrate": "GeSe", "film": "YPtSb", "fit": 1}, "method": "One abrupt interface between two stoichiometric slabs in vacuum, at 0 K, with the film strained to the substrate. Indices are on the axes of each space group's standard setting. Each crystal was relaxed beforehand in r²SCAN+rVV10 in VASP. The learned potential PET-MAD ranked its faces and endings, and with D3 chose the arrangement, and but for magnetic metals and some other magnets set the film's thinning and inner displacements and each slab's far face, which DFT holds as they are. r²SCAN+rVV10 in our DFT code (PAW, 480 eV, dipole correction) relaxed up to 6 Å on each side of the interface, and the same atoms of each slab alone, for up to three pairs of endings. The values are those of the pair with the highest work of separation less the cost of its two cuts, which is the potential's less what the bare slabs gain in DFT. Band edges are those of the unstrained bulk crystals in HSE06, plus any spin–orbit shift from r²SCAN in VASP, lined up by the atoms' potentials in each slab's middle, and followed to the interface along any field there.", "check_against_measurements": {"summary": "The valence offsets were compared with published measurements on 103 pairs, whatever face was measured, and the conduction offsets on 40, many of them derived from measured gaps. They were 0.91 and 0.93 eV off (root mean square). Half of the valence offsets were within 0.38 eV, but 19 missed by over 1 eV, and the worst by 3.9 eV. Sorted afterwards, those with a face that is said to be made neutral by a partly filled plane, or with a warning of a field, did no better than predicting no change, and those with a gap of over 6 eV were about 1.2 eV off. The work and the dipole are unchecked. About a fifth of the library was added after this comparison: most of its magnets, ordered alloys and semimetals, every crystal of over 24 atoms, and those with Pr, Nd or a noble gas.", "properties": {"valence offset": {"bar": "missed, with a mean error in a change of 0.92 eV, against a bar of 0.35 and 1.76 for predicting no change", "least_change_taken_as_resolved": "0.95 eV"}, "conduction offset": {"bar": "missed, with a mean error in a change of 0.70 eV, against a bar of 0.35 and 1.42 for predicting no change", "least_change_taken_as_resolved": "0.95 eV"}}}, "known_limit": "Our DFT code often warns that a k-mesh, which is shifted off Γ, lacks the crystal's symmetry. For 107 bulk crystals with that warning, the HSE06 gaps were within 0.1 eV of VASP's. Its effect on the slabs is untested.", "warnings": ["Nothing tests how far the two crystals would react in time, or whether this interface could be grown. Other faces, endings or oxygen contents can give very different values."], "caution": "Some of these results are doubtful; see the notes after them.", "substrate": {"formula": "GeSe", "space_group": "Pnma", "lattice_lengths_A": [10.904, 3.785, 4.571], "face": "(100)", "cells_in_the_ending": 1, "outer_planes_before_relaxing": "GeSe, GeSe at 2.6 Å", "on_the_relaxed_bare_face": "each element's outermost atom lies at a depth of 0.0 Å for Ge and 0.2 Å for Se", "hse06_gap_eV": 1.33, "r2scan_rvv10_gap_without_spin_orbit_coupling_eV": 1.04, "spin_orbit_coupling_included": true, "bare_ionisation_energy_eV": 4.97, "bare_electron_affinity_eV": 3.63}, "film": {"formula": "YPtSb", "space_group": "F-43m", "lattice_lengths_A": [6.566, 6.566, 6.566], "face": "(110)", "cells_in_the_ending": 1, "outer_planes_before_relaxing": "YPtSb, YPtSb at 2.3 Å", "on_the_relaxed_bare_face": "each element's outermost atom lies at a depth of 0.0 Å for Sb, 0.2 Å for Y and 0.4 Å for Pt", "note": "The lattice lengths are the unstrained crystal's, and the bare levels the strained film's.", "hse06_gap_eV": 0.64, "r2scan_rvv10_gap_without_spin_orbit_coupling_eV": 0.53, "spin_orbit_coupling_included": true, "bare_ionisation_energy_eV": 3.64, "bare_electron_affinity_eV": 2.99}, "fit": "3 cells of YPtSb(110) on 5 of GeSe(100), with [1-10] along [001], in 86.5 Å² and 190 atoms; the film is strained by −1.5% and −3.9% in the plane and +2.5% along its normal", "values": {"valence_offset_eV": 0.96, "conduction_offset_eV": 0.27, "work_of_separation_J_per_m2": 0.96, "shortest_distance_across_A": 2.46, "interface_dipole_eV": -0.37, "alignment": "staggered (type II), with the lower conduction edge in GeSe and the higher valence edge in YPtSb"}, "standard_errors": {}, "definitions": {"valence_offset_eV": "The film's valence edge less the substrate's.", "conduction_offset_eV": "The film's conduction edge less the substrate's.", "work_of_separation_J_per_m2": "The energy to part the interface into two relaxed slabs, with the film still strained.", "shortest_distance_across_A": "The shortest distance between an atom of the substrate and one of the film.", "interface_dipole_eV": "How far joining raises the film's levels against the substrate's, from where a common vacuum level puts them."}, "search": ["the learned potential PET-MAD, with D3's dispersion, relaxed 32 placings, and has a work of separation of 0.99 J/m² for this one", "GeSe ends, before relaxing and in one cell of its face, in GeSe, GeSe at 2.6 Å", "YPtSb ends, before relaxing and in one cell of its face, in YPtSb, YPtSb at 2.3 Å"], "other_endings": [], "bonding": "shortest distance across 2.46 Å (Pt–Ge, the film's atom first); contacts within 1.17 times their covalent radii and 0.7 Å of both atoms' shortest: Pt–Ge 3.5 per nm² at 2.46–2.64 Å, Y–Se 3.5 per nm² at 2.91–3.07 Å, Y–Ge 1.2 per nm² at 3.24 Å", "structure": {"cell_A": [[0.0, 4.571, 0.0], [-18.927, 0.0, 0.0], [0.0, 0.0, 64.0]], "symbols": "Ge Se Se Ge Ge Se Se Ge Ge Se Se Ge Ge Se Se Ge Ge Se Se Ge Ge Se Se Ge Ge Se Se Ge Ge Se Se Ge Ge Se Se Ge Ge Se Se Ge Ge Se Se Ge Ge Se Se Ge Ge Se Se Ge Ge Se Se Ge Ge Se Se Ge Ge Se Se Ge Ge Se Se Ge Ge Se Se Ge Ge Se Se Ge Ge Se Se Ge Ge Se Se Ge Ge Se Se Ge Ge Se Se Ge Ge Se Se Ge Ge Se Se Ge Y Pt Sb Y Pt Sb Y Pt Sb Y Pt Sb Y Pt Sb Y Pt Sb Y Pt Sb Y Pt Sb Y Pt Sb Y Pt Sb Y Pt Sb Y Pt Sb Y Pt Sb Y Pt Sb Y Pt Sb Y Pt Sb Y Pt Sb Y Pt Sb Y Pt Sb Y Pt Sb Y Pt Sb Y Pt Sb Y Pt Sb Y Pt Sb Y Pt Sb Y Pt Sb Y Pt Sb Y Pt Sb Y Pt Sb Y Pt Sb", "substrate_atoms": 100, "positions_from_the_learned_potential_A": [[-12.31, 2.82, 7.52], [-14.2, 4.54, 7.73], [-12.3, 2.26, 10.0], [-14.2, 0.55, 10.21], [-12.3, 4.04, 13.04], [-14.2, 2.34, 13.31], [-12.3, 0.05, 15.54], [-14.2, 1.75, 15.8], [-12.3, 2.82, 18.49], [-14.2, 4.52, 18.76], [-12.3, 2.23, 20.99], [-14.2, 0.53, 21.26], [-12.3, 4.04, 23.94], [-14.2, 2.34, 24.21], [-12.3, 0.05, 26.44], [-14.2, 1.75, 26.71], [-12.29, 2.87, 29.63], [-14.15, 4.52, 29.83], [-12.18, 2.19, 32.21], [-14.44, 0.55, 32.83], [-8.52, 2.82, 7.52], [-10.41, 4.54, 7.73], [-8.52, 2.26, 10.0], [-10.41, 0.55, 10.21], [-8.52, 4.04, 13.04], [-10.41, 2.34, 13.31], [-8.52, 0.05, 15.54], [-10.41, 1.75, 15.8], [-8.52, 2.82, 18.49], [-10.41, 4.52, 18.76], [-8.52, 2.23, 20.99], [-10.41, 0.53, 21.26], [-8.52, 4.04, 23.94], [-10.41, 2.34, 24.21], [-8.52, 0.05, 26.44], [-10.41, 1.75, 26.71], [-8.53, 2.91, 29.33], [-10.38, 4.54, 29.92], [-8.4, 2.34, 31.8], [-10.18, 0.7, 32.45], [-4.74, 2.82, 7.52], [-6.63, 4.54, 7.73], [-4.73, 2.26, 10.0], [-6.63, 0.55, 10.21], [-4.73, 4.04, 13.04], [-6.62, 2.34, 13.31], [-4.73, 0.05, 15.54], [-6.62, 1.75, 15.8], [-4.73, 2.82, 18.49], [-6.62, 4.52, 18.76], [-4.73, 2.23, 20.99], [-6.62, 0.53, 21.26], [-4.73, 4.04, 23.94], [-6.62, 2.34, 24.21], [-4.73, 0.05, 26.44], [-6.62, 1.75, 26.71], [-4.66, 2.99, 29.32], [-6.59, 0.05, 29.65], [-4.73, 2.36, 31.92], [-6.59, 0.58, 32.15], [-0.95, 2.82, 7.52], [-2.84, 4.54, 7.73], [-0.95, 2.26, 10.0], [-2.84, 0.55, 10.21], [-0.95, 4.04, 13.04], [-2.84, 2.34, 13.31], [-0.95, 0.05, 15.54], [-2.84, 1.75, 15.8], [-0.95, 2.82, 18.49], [-2.84, 4.52, 18.76], [-0.95, 2.23, 20.99], [-2.84, 0.53, 21.26], [-0.95, 4.04, 23.94], [-2.84, 2.34, 24.21], [-0.95, 0.05, 26.44], [-2.84, 1.75, 26.71], [-0.97, 2.85, 29.38], [-2.79, 4.57, 29.78], [-0.9, 2.29, 31.91], [-2.88, 0.75, 32.52], [-16.09, 2.82, 7.52], [-17.98, 4.54, 7.73], [-16.09, 2.26, 10.0], [-17.98, 0.55, 10.21], [-16.09, 4.04, 13.04], [-17.98, 2.34, 13.31], [-16.09, 0.05, 15.54], [-17.98, 1.75, 15.8], [-16.09, 2.82, 18.49], [-17.98, 4.52, 18.76], [-16.09, 2.23, 20.99], [-17.98, 0.53, 21.26], [-16.09, 4.04, 23.94], [-17.98, 2.34, 24.21], [-16.09, 0.05, 26.44], [-17.98, 1.75, 26.71], [-15.98, 2.91, 29.4], [-17.97, 4.55, 29.67], [-16.18, 2.27, 31.95], [-18.02, 0.51, 32.11], [-7.83, 0.71, 56.38], [-6.15, 2.99, 56.19], [-10.94, 0.7, 56.48], [-10.96, 2.99, 53.97], [-9.33, 0.71, 54.0], [-7.8, 2.99, 53.98], [-7.82, 0.71, 51.61], [-6.21, 2.99, 51.61], [-10.94, 0.71, 51.61], [-4.67, 2.99, 49.23], [-9.36, 0.7, 49.23], [-7.79, 2.99, 49.23], [-7.82, 0.71, 46.85], [-6.21, 2.99, 46.85], [-10.94, 0.71, 46.85], [-10.97, 2.99, 44.47], [-9.36, 0.7, 44.47], [-7.79, 2.99, 44.47], [-7.82, 0.71, 42.09], [-6.21, 2.99, 42.09], [-4.63, 0.71, 42.09], [-10.97, 2.99, 39.71], [-9.36, 0.7, 39.71], [-7.79, 2.99, 39.71], [-7.86, 0.69, 37.3], [-6.2, 2.98, 37.32], [-10.96, 0.69, 37.29], [-11.13, 2.96, 34.79], [-9.49, 0.63, 34.9], [-7.86, 2.94, 35.02], [-1.52, 0.71, 56.38], [-18.76, 2.99, 56.19], [-4.63, 0.7, 56.48], [-4.65, 2.99, 53.97], [-3.02, 0.71, 54.0], [-1.49, 2.99, 53.98], [-1.51, 0.71, 51.61], [-18.83, 2.99, 51.61], [-4.63, 0.71, 51.61], [-17.28, 2.99, 49.23], [-3.06, 0.7, 49.23], [-1.48, 2.99, 49.23], [-1.51, 0.71, 46.85], [-18.83, 2.99, 46.85], [-4.63, 0.71, 46.85], [-4.67, 2.99, 44.47], [-3.06, 0.7, 44.47], [-1.48, 2.99, 44.47], [-1.51, 0.71, 42.09], [-18.83, 2.99, 42.09], [-17.25, 0.71, 42.09], [-4.67, 2.99, 39.71], [-3.06, 0.7, 39.71], [-1.48, 2.99, 39.71], [-1.51, 0.72, 37.37], [-18.77, 3.0, 37.3], [-4.66, 0.7, 37.29], [-4.78, 3.0, 34.78], [-3.08, 0.69, 34.98], [-1.53, 2.98, 35.11], [-14.14, 0.71, 56.38], [-12.46, 2.99, 56.19], [-17.25, 0.7, 56.48], [-17.27, 2.99, 53.97], [-15.64, 0.71, 54.0], [-14.1, 2.99, 53.98], [-14.13, 0.71, 51.61], [-12.52, 2.99, 51.61], [-17.25, 0.71, 51.61], [-10.97, 2.99, 49.23], [-15.67, 0.7, 49.23], [-14.1, 2.99, 49.23], [-14.13, 0.71, 46.85], [-12.52, 2.99, 46.85], [-17.25, 0.71, 46.85], [-17.28, 2.99, 44.47], [-15.67, 0.7, 44.47], [-14.1, 2.99, 44.47], [-14.13, 0.71, 42.09], [-12.52, 2.99, 42.09], [-10.94, 0.71, 42.09], [-17.28, 2.99, 39.71], [-15.67, 0.7, 39.71], [-14.1, 2.99, 39.71], [-14.13, 0.71, 37.4], [-12.49, 2.98, 37.35], [-17.28, 0.72, 37.31], [-17.39, 3.08, 34.66], [-15.69, 0.76, 35.08], [-14.19, 3.01, 35.16]], "relaxed_positions_A": [[-12.31, 2.82, 7.52], [-14.2, 4.54, 7.73], [-12.3, 2.26, 10.0], [-14.2, 0.55, 10.21], [-12.3, 4.04, 13.04], [-14.2, 2.34, 13.31], [-12.3, 0.05, 15.54], [-14.2, 1.75, 15.8], [-12.3, 2.82, 18.49], [-14.2, 4.52, 18.76], [-12.3, 2.23, 20.99], [-14.2, 0.53, 21.26], [-12.3, 4.04, 23.94], [-14.2, 2.34, 24.21], [-12.3, 0.05, 26.44], [-14.2, 1.75, 26.71], [-12.32, 2.87, 29.58], [-14.19, 4.52, 29.83], [-12.18, 2.2, 32.16], [-14.33, 0.53, 32.74], [-8.52, 2.82, 7.52], [-10.41, 4.54, 7.73], [-8.52, 2.26, 10.0], [-10.41, 0.55, 10.21], [-8.52, 4.04, 13.04], [-10.41, 2.34, 13.31], [-8.52, 0.05, 15.54], [-10.41, 1.75, 15.8], [-8.52, 2.82, 18.49], [-10.41, 4.52, 18.76], [-8.52, 2.23, 20.99], [-10.41, 0.53, 21.26], [-8.52, 4.04, 23.94], [-10.41, 2.34, 24.21], [-8.52, 0.05, 26.44], [-10.41, 1.75, 26.71], [-8.55, 2.92, 29.27], [-10.4, 4.53, 29.93], [-8.41, 2.36, 31.73], [-10.15, 0.71, 32.46], [-4.74, 2.82, 7.52], [-6.63, 4.54, 7.73], [-4.73, 2.26, 10.0], [-6.63, 0.55, 10.21], [-4.73, 4.04, 13.04], [-6.62, 2.34, 13.31], [-4.73, 0.05, 15.54], [-6.62, 1.75, 15.8], [-4.73, 2.82, 18.49], [-6.62, 4.52, 18.76], [-4.73, 2.23, 20.99], [-6.62, 0.53, 21.26], [-4.73, 4.04, 23.94], [-6.62, 2.34, 24.21], [-4.73, 0.05, 26.44], [-6.62, 1.75, 26.71], [-4.71, 3.03, 29.29], [-6.63, 0.06, 29.63], [-4.79, 2.38, 31.84], [-6.63, 0.62, 32.18], [-0.95, 2.82, 7.52], [-2.84, 4.54, 7.73], [-0.95, 2.26, 10.0], [-2.84, 0.55, 10.21], [-0.95, 4.04, 13.04], [-2.84, 2.34, 13.31], [-0.95, 0.05, 15.54], [-2.84, 1.75, 15.8], [-0.95, 2.82, 18.49], [-2.84, 4.52, 18.76], [-0.95, 2.23, 20.99], [-2.84, 0.53, 21.26], [-0.95, 4.04, 23.94], [-2.84, 2.34, 24.21], [-0.95, 0.05, 26.44], [-2.84, 1.75, 26.71], [-1.0, 2.87, 29.37], [-2.81, 4.59, 29.86], [-0.91, 2.3, 31.88], [-2.92, 0.8, 32.48], [-16.09, 2.82, 7.52], [-17.98, 4.54, 7.73], [-16.09, 2.26, 10.0], [-17.98, 0.55, 10.21], [-16.09, 4.04, 13.04], [-17.98, 2.34, 13.31], [-16.09, 0.05, 15.54], [-17.98, 1.75, 15.8], [-16.09, 2.82, 18.49], [-17.98, 4.52, 18.76], [-16.09, 2.23, 20.99], [-17.98, 0.53, 21.26], [-16.09, 4.04, 23.94], [-17.98, 2.34, 24.21], [-16.09, 0.05, 26.44], [-17.98, 1.75, 26.71], [-16.05, 2.91, 29.4], [-17.99, 4.55, 29.68], [-16.19, 2.24, 31.94], [-18.04, 0.53, 32.15], [-7.8, 0.67, 56.33], [-6.12, 2.95, 56.14], [-10.91, 0.66, 56.42], [-10.93, 2.95, 53.92], [-9.3, 0.67, 53.95], [-7.77, 2.95, 53.93], [-7.79, 0.67, 51.56], [-6.18, 2.95, 51.56], [-10.91, 0.67, 51.56], [-4.64, 2.95, 49.18], [-9.33, 0.66, 49.18], [-7.76, 2.95, 49.18], [-7.79, 0.67, 46.8], [-6.18, 2.95, 46.8], [-10.91, 0.67, 46.8], [-10.94, 2.95, 44.42], [-9.33, 0.66, 44.42], [-7.76, 2.95, 44.42], [-7.79, 0.67, 42.04], [-6.18, 2.95, 42.04], [-4.6, 0.67, 42.04], [-10.94, 2.95, 39.66], [-9.33, 0.66, 39.66], [-7.76, 2.95, 39.66], [-7.84, 0.64, 37.24], [-6.16, 2.94, 37.28], [-10.95, 0.65, 37.24], [-11.13, 2.9, 34.78], [-9.49, 0.56, 34.87], [-7.84, 2.88, 34.95], [-1.49, 0.67, 56.33], [-18.73, 2.95, 56.14], [-4.6, 0.66, 56.42], [-4.62, 2.95, 53.92], [-2.99, 0.67, 53.95], [-1.46, 2.95, 53.93], [-1.48, 0.67, 51.56], [-18.8, 2.95, 51.56], [-4.6, 0.67, 51.56], [-17.25, 2.95, 49.18], [-3.02, 0.66, 49.18], [-1.45, 2.95, 49.18], [-1.48, 0.67, 46.8], [-18.8, 2.95, 46.8], [-4.6, 0.67, 46.8], [-4.64, 2.95, 44.42], [-3.02, 0.66, 44.42], [-1.45, 2.95, 44.42], [-1.48, 0.67, 42.04], [-18.8, 2.95, 42.04], [-17.22, 0.67, 42.04], [-4.64, 2.95, 39.66], [-3.02, 0.66, 39.66], [-1.45, 2.95, 39.66], [-1.49, 0.68, 37.31], [-18.75, 2.98, 37.3], [-4.64, 0.65, 37.22], [-4.77, 2.94, 34.74], [-3.06, 0.62, 34.92], [-1.51, 2.94, 35.08], [-14.11, 0.67, 56.33], [-12.43, 2.95, 56.14], [-17.22, 0.66, 56.42], [-17.24, 2.95, 53.92], [-15.61, 0.67, 53.95], [-14.07, 2.95, 53.93], [-14.1, 0.67, 51.56], [-12.49, 2.95, 51.56], [-17.22, 0.67, 51.56], [-10.94, 2.95, 49.18], [-15.64, 0.66, 49.18], [-14.07, 2.95, 49.18], [-14.1, 0.67, 46.8], [-12.49, 2.95, 46.8], [-17.22, 0.67, 46.8], [-17.25, 2.95, 44.42], [-15.64, 0.66, 44.42], [-14.07, 2.95, 44.42], [-14.1, 0.67, 42.04], [-12.49, 2.95, 42.04], [-10.91, 0.67, 42.04], [-17.25, 2.95, 39.66], [-15.64, 0.66, 39.66], [-14.07, 2.95, 39.66], [-14.13, 0.67, 37.32], [-12.47, 2.94, 37.33], [-17.27, 0.71, 37.23], [-17.41, 3.11, 34.63], [-15.67, 0.79, 35.0], [-14.17, 3.04, 35.09]], "largest_force_eV_per_A": 0.046}, "notes_on_the_results": {"warnings": ["The joined cell has next to no gap in r²SCAN, so the offsets depend on how the states there are filled.", "The calculated cell of GeSe differs in shape from its measured one by over 5%, so the fit and the strains may not be the real crystal's."]}, "run_times": ["structure search with the learned potential PET-MAD and D3 (190 atoms): 279 s on 16 vCPUs (AMD EPYC).", "r²SCAN+rVV10 potentials and edges of a bulk crystal in our DFT code, 2 runs (3 to 8 atoms): 6 to 7 s each on 16 vCPUs (AMD EPYC).", "HSE06 band edges of a bulk crystal in our DFT code, 2 runs (3 to 8 atoms): 9 to 10 s each on 16 vCPUs (AMD EPYC).", "r²SCAN+rVV10 relaxation of a slab in our DFT code, 3 runs (90 to 190 atoms): 179 to 1,238 s each on 16 vCPUs (AMD EPYC).", "r²SCAN+rVV10 single point of a slab in our DFT code (190 atoms): 462 s on 60 vCPUs (AMD EPYC).", "r²SCAN+rVV10 single point of a slab in our DFT code, 2 runs (90 to 100 atoms): 119 to 152 s each on 16 vCPUs (AMD EPYC)."]}